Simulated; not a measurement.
{"formula": "Ca8RhSn2", "space_group": "C2/m", "property": "relaxed structure and formation energy", "method": {"name": "r²SCAN", "program": "dft", "known_error": "On alloys and other crystals with few anions or none in our tests, it missed measured formation enthalpies by 0.05 eV per atom and volumes by 1.5% on average. Its competing phases and elements may have used any of our builds. Put on one zero, their energies agreed within 0.13 meV per atom in nine of ten, but about one magnetic run in fifty ended in another state."}, "notes": ["A learned potential took the relaxation's first steps, and DFT finished it. No distortion of lower symmetry was looked for, except any that an order of spins or orbitals brings, so the crystal may be unstable against one.", "The values with spin–orbit coupling rest on a further run, with no atom moved. All the others leave it out.", "The hull is built from a list of measured and predicted phases of these elements, in the same method. Most of those were relaxed by a learned potential and then loosely by DFT, which in a few left the potential's cell as it was.", "In our tests the cohesive energies of 22 transition metals missed by 0.4 eV per atom on average, and a compound carries its elements' errors in proportion.", "The states at the Fermi level are averaged over about 0.1 eV.", "A label such as Ca1 counts that element's sites, in the structure's order.", "The formation energy is relative to fcc Ca, fcc Rh and grey Sn.", "Our list of phases has no other structure of this formula, so none was compared.", "r²SCAN puts grey tin, the reference for Sn, about 0.1 eV per atom too far below white tin, the metal (against the real difference in Mehl et al., arXiv:2010.07168). So a metal's formation energy can be about 0.1 eV too high for each Sn atom, as our fit to measured intermetallics also finds, with a wide scatter. That changes its energy above the hull only where elemental Sn is a competing phase."], "values": {"formation_energy_eV_per_atom": -0.479, "energy_above_hull_meV_per_atom": 53, "cohesive_energy_eV_per_atom": 3.08, "band_gap_eV": 0.0, "states_at_fermi_level_per_eV_per_atom": 0.47, "unenhanced_sommerfeld_coefficient_mJ_per_K2_per_mol_of_atoms": 1.12, "density_g_per_cm3": 3.25, "volume_Å3_per_atom": 30.72, "magnetic_order": "none", "formation_energy_with_spin_orbit_eV_per_atom": -0.479, "band_gap_with_spin_orbit_eV": 0.0, "states_at_fermi_level_with_spin_orbit_per_eV_per_atom": 0.47, "dimensions_of_bonding": 3, "is_polar": false, "nearest_neighbours_Å": {"Ca–Rh": 2.91, "Ca–Sn": 3.22}, "neighbours": {"Ca1": "1 Rh at 2.91 Å, 2 Sn at 3.45 Å and 6 Ca (2 at 3.45, 1 at 3.56 and 3 at 3.68 Å)", "Ca2": "1 Rh at 2.91 Å, 3 Sn (2 at 3.35 and 1 at 3.38 Å) and 6 Ca at 3.48 to 3.63 Å", "Ca3": "4 Sn (1 at 3.22, 2 at 3.38 and 1 at 3.98 Å) and 10 Ca at 3.52 to 4.09 Å", "Ca4": "2 Rh at 3.13 Å, 8 Ca (5 at 3.27 to 3.48 and 3 at 3.99 to 4.05 Å) and 1 Sn at 3.33 Å", "Rh": "8 Ca (4 at 2.91 and 4 at 3.13 Å) [cube]", "Sn": "10 Ca (9 at 3.22 to 3.45 and 1 at 3.98 Å) [1 more Ca at 4.27 Å]"}, "lowest_mixture_of_other_formulas": [{"formula": "Ca2Sn", "space_group": "Pnma", "share_of_atoms": 0.545, "formation_energy_eV_per_atom": -0.766, "structure_is_from": "the Materials Project"}, {"formula": "Ca5Rh", "space_group": "Pnma", "share_of_atoms": 0.273, "formation_energy_eV_per_atom": -0.215, "structure_is_from": "the Materials Project"}, {"formula": "Ca3Rh", "space_group": "Pnma", "share_of_atoms": 0.182, "formation_energy_eV_per_atom": -0.305, "structure_is_by_analogy": true}], "energy_above_that_mixture_meV_per_atom": 53}, "structure": {"cell": {"a": 18.733, "b": 5.336, "c": 7.165, "beta": 109.32}, "sites": [["Ca", "4i", 0.0956, 0, 0.4139], ["Ca", "4i", 0.1457, 0, 0.9384], ["Ca", "4i", 0.296, 0, 0.7239], ["Ca", "4i", 0.4802, 0, 0.2059], ["Rh", "2a", 0, 0, 0], ["Sn", "4i", 0.3169, 0, 0.2957]], "relaxed_in": "r²SCAN", "before_relaxation": {"source": "a calculated one from the Alexandria database", "space_group": "C2/m", "cell": {"a": 18.7, "b": 5.367, "c": 7.175, "beta": 109.1}, "sites": [["Ca", "4i", 0.0959, 0, 0.4166], ["Ca", "4i", 0.1463, 0, 0.941], ["Ca", "4i", 0.2964, 0, 0.7233], ["Ca", "4i", 0.4802, 0, 0.2076], ["Rh", "2a", 0, 0, 0], ["Sn", "4i", 0.3165, 0, 0.2938]]}}, "notes_on_the_results": {"notes": ["No moments survive from a start with parallel spins."]}, "run_times": {"relaxation_and_ground_state": ["The learned potential PET-MAD, first guess at the structure, which DFT may not use (11 atoms): 12 s on 4 vCPUs (AMD EPYC).", "r²SCAN single point, 2 runs (11 atoms): 14 s (120 k-points, light settings) and 29 s (36 k-points, spin-polarised) on 4 vCPUs (AMD EPYC).", "r²SCAN single point, 2 runs (11 atoms): 7 s (315 k-points) and 13 s (120 k-points, spin-polarised, light settings) on 16 vCPUs (AMD EPYC).", "r²SCAN relaxation (11 atoms, 144 k-points, 6 steps): 20 s on 16 vCPUs (AMD EPYC).", "r²SCAN single point with band energies (11 atoms, 144 k-points, bands at 204 k-points): 18 s on 16 vCPUs (AMD EPYC).", "r²SCAN single point with density of states (11 atoms, 72 k-points, 576-point k-mesh for the density of states): 17 s on 16 vCPUs (Intel Xeon).", "r²SCAN+SOC single point with density of states (11 atoms, 72 k-points, 576-point k-mesh for the density of states): 53 s on 16 vCPUs (AMD EPYC).", "Together these used 38 vCPU-minutes."]}}